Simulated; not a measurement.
{"formula": "TmCuSb2", "space_group": "P4/nmm", "property": "Seebeck coefficient against doping and temperature", "of": {"carriers": "electrons"}, "method": {"name": "Boltzmann equation at a constant relaxation time, on HSE06's bands without spin–orbit coupling, as our own script fitted them to its levels and r²SCAN's", "program": "Our DFT code and BoltzTraP2 26.3.1", "known_error": "In our tests on five undoped semimetals at 300 K, it had the wrong sign in two, and missed the measured coefficients by 8 to 79 μV/K, while it gave another, Fe₂VAl, a false gap of about 1 eV. In later tests with our DFT code on ScAs and WSi₂, whose bands overlap by over 1 eV, it had the right signs, and missed their small coefficients by up to 7 μV/K. Our only test on a doped crystal whose bands overlap by over 0.1 eV in r²SCAN was Cu₃SbSe₄, which is really a semiconductor, and there it missed measured coefficients by up to 370 μV/K. Those tests were with spin–orbit coupling."}, "notes": ["Each mass is that of one parabolic band with as many electrons and the same conductivity or Seebeck coefficient. Those are of the electrons alone, and count the undoped crystal's own among them.", "The values without an axis are for grains of all orientations side by side.", "While one sign of carrier conducts, the coefficient depends on how the relaxation time changes with energy, and not on its length. The second set of values has scattering in proportion to the density of states, which in doped crystals missed measurements by more, nearly always falling short, and sometimes had the wrong sign. Among undoped semimetals it had the measured sign in CoSi, NbP, NbAs, TaAs and ScAs, but on r²SCAN's bands not in Fe₂VAl.", "Doping only moves the Fermi level in the static crystal's bands, which is crude at 10²¹ per cm³. Phonon drag and polarons are left out, and whether the crystal can be so doped or so heated isn't calculated.", "The remaining notes are on the crystal's structure and ground state.", "Tm is calculated as trivalent, with its 4f electrons held in the core, so their moment and levels are left out. Its PAW file is pslibrary's, regenerated with an added f projector that was set by agreement with VASP.", "The ground state's values with spin–orbit coupling are our DFT code's without it, plus the changes that VASP finds in r²SCAN, since our DFT code can't add it with our PAW files that hold 4f electrons in the core."], "caution": "Some of these results are doubtful; see the notes after them.", "structure": {"origin_choice": 2, "cell": {"a": 4.23, "c": 9.919}, "sites": [["Tm", "2c", 0.25, 0.25, 0.252], ["Cu", "2a", 0.75, 0.25, 0], ["Sb", "2b", 0.75, 0.25, 0.5], ["Sb", "2c", 0.25, 0.25, 0.8384]], "relaxed_in": "r²SCAN", "starting_structure": "a calculated one from the Materials Project"}, "values": {"seebeck_coefficient_microvolt_per_K": null}, "ground_state": {"method": "r²SCAN", "program": "our DFT code", "energy_above_hull_meV_per_atom": 16, "magnetic_order_without_4f_moments": "none"}, "notes_on_the_results": {"notes": ["The interpolation misses further points by about 25 meV, which is more than our check allows. So the figures are only a guide, and aren't counted as this crystal's values.", "The bands are r²SCAN's, corrected by a fit to HSE06's own levels at 66 k-points. Near the edges the fit misses a point that is left out of it by about 29 meV, on average.", "The bands have an overlap of 0.89 eV, against an overlap of 0.97 eV in r²SCAN. A narrow gap or an overlap can change much with the method, and these results with it. The 4f electrons of Tm are held in the core. That leaves out their moments, which would scatter the carriers, and their levels, which may lie in the gap and trap them.", "Within 0.3 eV of their bottom, the conduction bands have minima at a point near k = (0.43, 0.04, 0) (4 valleys) and at a point near k = (0.35, 0.1, 0) (8 valleys, 0.12 eV higher). Here k is in the reciprocal axes of the conventional cell. Near the valence band's top the fit misses one of HSE06's own levels by 36 meV. Near the conduction band's bottom the fit misses one of HSE06's own levels by 31 meV, so a valley there may be only the fit's, and the electrons' masses and coefficients may be well off. Valleys with a barrier of under 15 meV between them count as one.", "These bands leave out spin–orbit coupling, which our DFT code can't give with the PAW files that we made to hold 4f in the core. It would change the coefficient wherever it splits or moves a band's edge. In VASP's r²SCAN, the bands have an overlap of 0.94 eV with it, and an overlap of 0.73 eV without.", "BoltzTraP2 interpolated the bands from 675 k-points that symmetry leaves distinct, and misses further points in and around the overlap by about 25 meV.", "If the real crystal has a gap, even HSE06 may leave it too narrow or closed, since the structure was relaxed without one, which can move the bonds that set it.", "The undoped crystal's own electrons and holes change the coefficient by 10 μV/K or more up to 10²¹ per cm³ at 300 K, up to 10²¹ at 600 K and up to 10²¹ at 900 K, and the second set's often at heavier doping and lower temperature too. Those values, of which some even have their sign reversed, hang on the overlap, and on giving electrons and holes the same relaxation time.", "The undoped values hang on the overlap, and the coefficient above all on the assumption that electrons and holes have the same relaxation time.", "The highest power factor is sought among the dopings of 10¹⁷ to 10²¹ per cm³ that give the coefficient the carriers' own sign, and leave the Fermi level within 0.5 eV of the overlap. At 600 and 900 K it is still rising at one of those limits. At 300, 600 and 900 K its coefficient is under 100 μV/K in size, so the carriers' own conduction of heat would leave a poor thermoelectric."]}, "run_times": {"this_property": ["Our DFT code, r²SCAN single point with band energies, 7 runs (8 atoms, 294 k-points): from 20 s (bands at 4 k-points) to 33 s (bands at 66 k-points) on 4 vCPUs (Intel Xeon), summing to 3.1 min.", "Our DFT code, r²SCAN single point with band energies, 3 runs (8 atoms, 294 k-points): from 9 s (bands at 150 k-points) to 21 s (bands at 135 k-points) on 16 vCPUs (Intel Xeon), summing to 39 s.", "Gaussian-process model of a hybrid's correction to the bands, 5 runs: 2 s each on 4 vCPUs (AMD EPYC), summing to 10 s.", "Our DFT code, HSE06 single point with band energies, 4 runs (8 atoms, 75 k-points, light settings): from 1.9 min (bands at 18 k-points) to 2.5 min (bands at 12 k-points) on 16 vCPUs, summing to 8.8 min.", "BoltzTraP2, band interpolation and Boltzmann transport (8 atoms, 8 bands, 675 irreducible k-points): 24 s on 4 vCPUs (AMD EPYC).", "BoltzTraP2, band interpolation and search for valleys (8 atoms, 8 bands, 675 irreducible k-points): 23 s on 4 vCPUs (AMD EPYC).", "Together these used 2.8 vCPU-hours."]}}